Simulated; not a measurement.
{"formula": "Ca5Ge3", "space_group": "I4/mcm", "property": "surface energy and work function", "of": {"face": "(1 1 2)", "terminations": ["2 Ca, with Ca at 0.60 Å beneath it as cut", "Ca, with 2 Ca at 0.37 Å beneath it as cut"]}, "method": {"name": "r²SCAN on a slab", "program": "dft", "known_error": "In our r²SCAN tests, work functions were 0.2 eV too low on average and up to 0.7 (37 faces of 16 crystals), and five elements' mean surface energies within 21% of measurement; compounds' are untested."}, "notes": ["The surface stress is rough: in our test on one face of a metal, it went from 0.8 to 1.9 N/m with the mesh and the thickness.", "The cut breaks 16.0 Ca–Ge (3.02 to 3.70 Å) and 12.0 Ca–Ca (3.50 to 3.90 Å) bonds per nm², for the two new faces together.", "The slab's two sides differ, so its energy and stress are their means, and any pair of numbers is in the order of the terminations.", "The slab is bare and stoichiometric. A learned potential (PET-OMat) chose its cut and starting positions, from which r²SCAN relaxed it, with its middle held. A reconstruction may have been missed, and no other thickness was tried."], "caution": "The crystal's structure or ground state is in some doubt; see the notes after the results.", "values": {"mean_surface_energy_J_per_m2": 0.79, "work_function_eV": [2.37, 2.73], "mean_tensile_surface_stress_averaged_over_directions_N_per_m": 0.9, "outer_atoms_move_out_from_slab_middle_A": [{"Ca": -0.22}, {"Ca": -0.21}]}, "structure": {"cell": {"a": 7.694, "c": 14.803}, "sites": [["Ca", "4c", 0, 0, 0], ["Ca", "16l", 0.1794, 0.6794, 0.139], ["Ge", "4a", 0, 0, 0.25], ["Ge", "8h", 0.3825, 0.8825, 0]], "relaxed_in": "r²SCAN", "starting_structure": "a measured one from the Crystallography Open Database", "slab": {"atoms": 48, "thickness_A": 13.2, "surface_cell": {"a": 9.19, "b": 10.88, "gamma": 90.0}}}, "ground_state": {"method": "r²SCAN", "program": "dft", "energy_above_hull_meV_per_atom": 1, "magnetic_order": "none"}, "notes_on_the_results": {"notes": ["Another cut of this face gives 0.76 J/m².", "The remaining notes are on the crystal's structure and ground state.", "The ground state's bands, in r²SCAN, touch or overlap only slightly, and that functional can close a real gap."]}, "run_times": {"this_property": ["The learned potential PET-OMat, first guess at the structure, which DFT may not use (16 atoms): 9 s on 4 vCPUs (AMD EPYC).", "The learned potential PET-OMat, screening and relaxations of candidate slabs, 3 runs (at most 112 atoms): from 62 s (1 face) to 4.0 min (14 faces) on 16 vCPUs, summing to 6.2 min.", "r²SCAN relaxation in a fixed cell, 5 runs (cell with vacuum): from 28 s (32 atoms, 25 k-points, 4 steps) to 3.8 min (48 atoms, 16 k-points, 5 steps) on 16 vCPUs (AMD EPYC), summing to 11 min.", "r²SCAN relaxation in a fixed cell (32 atoms, 25 k-points, cell with vacuum, 5 steps): 2.8 min on 4 vCPUs (Intel Xeon Platinum 8259CL).", "r²SCAN single point, 5 runs: from 1.7 min (32 atoms, 64 k-points, cell with vacuum) to 17 min (48 atoms, 30 k-points, cell with vacuum) on 4 vCPUs, summing to 34 min.", "r²SCAN single point, 5 runs: from 36 s (32 atoms, 64 k-points, cell with vacuum) to 2.6 min (32 atoms, 240 k-points) on 16 vCPUs (AMD EPYC), summing to 7.7 min.", "Together these used 9.0 vCPU-hours.", "These runs were for 6 cuts of its faces together."]}}